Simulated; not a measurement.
{"formula": "In2TiO5", "space_group": "Pnma", "property": "point defect", "of": {"defect": "Nb on Ti's site"}, "method": {"name": "DD-RSH-CAM supercell at one k-point, with the atoms held where r²SCAN left them after a search in PBEsol, and corrected for its size", "program": "VASP 6.6.1, with our DFT code for the band gap and the permittivities, and pydefect 0.10.1 for the correction", "known_error": "Seventeen donors' levels were 0.19 eV from measured ones on average, but the six deeper than 0.1 eV were 0.4 off and the worst 1.7."}, "notes": ["Charges from +1 to −1 were calculated, in a supercell of 128 atoms whose images lie 10.1 Å apart. There, at one mean-value k-point, away from Γ, VASP relaxed eight defect structures with PBEsol, and then, with r²SCAN, the best at each charge that the defect held. A relaxation stops, often at its first step in the second functional, once it is predicted to gain under 4 meV more in the first or 8 meV in the second, and that gain is counted. One that runs out of steps may have up to 50 meV left. The size correction (after Kumagai and Oba) uses a static permittivity of 18 to 28 by axis.", "Only the nearest neighbours are listed, so longer bonds may be left out.", "A shallow level's depth isn't the hybrid's own, since the model takes its mass and permittivity from the study in r²SCAN.", "The remaining notes are on the crystal's structure and ground state.", "The gap in r²SCAN is typically 20 to 30% too narrow, by our tests."], "caution": "Some of these results are doubtful; see the notes after them.", "structure": {"cell": {"a": 7.277, "b": 3.5, "c": 14.955}, "sites": [["In", "4c", 0.0999, 0.25, 0.0835], ["In", "4c", 0.1725, 0.25, 0.7395], ["Ti", "4c", 0.1088, 0.25, 0.4222], ["O", "4c", 0.2411, 0.25, 0.3195], ["O", "4c", 0.3464, 0.25, 0.4957], ["O", "4c", 0.3714, 0.25, 0.1487], ["O", "4c", 0.4264, 0.25, 0.9545], ["O", "4c", 0.4391, 0.25, 0.6756]], "relaxed_in": "r²SCAN", "starting_structure": "a calculated one from the Materials Project"}, "values": {"host_band_gap_eV": 4.51, "stable_charges": [1, 0], "transition_levels": [{"charges": "+1/0", "above_valence_band_eV": 4.51, "below_conduction_band_eV": 0.0, "kind": "shallow donor"}]}, "ground_state": {"method": "r²SCAN", "program": "our DFT code", "energy_above_hull_meV_per_atom": 0, "magnetic_order": "none"}, "notes_on_the_results": {"notes": ["VASP then ran DD-RSH-CAM on two of the defect's structures and on the perfect cell, with the atoms held. Those are the states that were stable in r²SCAN or might become so, and the hybrid hasn't tested any other charge. The valence-band top is the perfect cell's highest level, moved by r²SCAN's step from its k-point to the true top, and the gap of 4.5 eV is DD-RSH-CAM's by our DFT code. DD-RSH-CAM's share of exact exchange falls from 100% at short range to 20% at long range, which is the inverse of the crystal's electronic permittivity, and is half way between at 0.3 Å. Where a band edge is made of d levels whose shell isn't full, DD-RSH-CAM's gap can be far too wide: by 1 to 3 eV in the monoxides from MnO to NiO (Liu et al., 2020, J. Phys.: Condens. Matter 32, 015502). In our tests it is 0.7 eV too wide in TiO₂, whose shell is empty, and in LiCoO₂, whose cobalt has no moment, it is 6.5 eV where HSE06 gives 4.2.", "As the Fermi level rises through the gap, the defect's charge goes from +1 to 0. (+1/0) is shallow: no deeper state of its electron was found, and a hydrogen-like model with a calculated band mass of 0.32 free-electron masses binds it by under 0.01 eV. No negative state was found to be stable in the gap.", "Counting from the valence-band top, the study from r²SCAN's energies, in HSE06's gap of 3.7 eV, has (+1/0) shallow, under 0.01 eV from the conduction-band bottom by a hydrogen-like model.", "At a charge of +1, it has 6 O at 1.88 to 2.26 Å, where Ti had 6 O at 1.81 to 2.27 Å.", "In DD-RSH-CAM some of the charge is in a band at a charge of 0, so that state is left out.", "Where Nb has a partly filled d or f shell, its levels are less sure, since its structures and spins are r²SCAN's, and a hybrid too can misplace such a shell. At a charge of −1 the extra electrons spread widely from each of the search's usual starting structures that settled in PBEsol, whose conduction band lies too low. So four distorted starting structures were relaxed again at a k-point where that band lies 0.78 eV higher. None gave a settled structure with those electrons localised in the gap. A DX centre isn't ruled out.", "These further numbers aren't settled. A state at a charge of 0 isn't counted, since some of the charge is in a band. If it is counted, then by DD-RSH-CAM's own states, at +1 and 0, (+1/0) lies 0.19 eV inside the conduction band. The energy of so spread an electron depends on the cell. At its one k-point, the perfect crystal's lowest empty level lies 0.60 eV above the conduction-band bottom, and the electron gains up to 0.31 eV by exchange with itself."]}, "run_times": {"this_property": ["Our DFT code, r²SCAN DFPT permittivity and Born charges with their ground state (32 atoms, 42 k-points, further k-points of its own for the field's response): 39 s on 16 vCPUs (AMD EPYC).", "Our DFT code, RPA@r²SCAN dielectric matrix at one q-point with its ground state (32 atoms, 4 k-points, 1,589 empty bands, 150 eV screening cutoff): 84 s on 16 vCPUs (AMD EPYC).", "Our DFT code, DD-RSH-CAM single point (32 atoms, 30 k-points): 3.2 min on 16 vCPUs (AMD EPYC).", "Our DFT code, DD-RSH-CAM's screened stand-in single point with band energies (32 atoms, 30 k-points, bands at 3 k-points): 5.2 min on 16 vCPUs (AMD EPYC).", "Our DFT code, r²SCAN single point (32 atoms, 30 k-points): 18 s on 4 vCPUs (AMD EPYC).", "Our DFT code, HSE06 single point with band energies (32 atoms, 30 k-points, bands at 3 k-points): 3.9 min on 16 vCPUs (AMD EPYC).", "Our DFT code, r²SCAN single point with band energies (32 atoms, 64 k-points, bands at 4 k-points): 13 s on 16 vCPUs (AMD EPYC).", "Our DFT code, r²SCAN DFPT Γ-point phonons, permittivity and Born charges with their ground state (32 atoms, 42 k-points, further k-points of its own for the field's response): 1.8 min on 16 vCPUs (AMD EPYC).", "pydefect, finite-size charge corrections, 12 runs: 2 to 3 s each on 4 vCPUs, summing to 27 s.", "Its runs, timed or not, include those on the perfect crystal, and the semilocal search for the defect's structures."]}}